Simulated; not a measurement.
{"formula": "LaIrIn", "space_group": "P-62m", "property": "vacancy", "of": {"defect": "In vacancy", "charge": 0}, "method": {"name": "r²SCAN supercell, relaxed in a fixed cell", "program": "dft", "known_error": "In 25 pure metals the vacancy's energy was 0.3 eV from the measured one on average and up to 1.1 eV off; no alloy or metallic compound was checked, and of magnetic compounds only two oxides, whose O vacancies were 0.3 and 0.9 eV too high."}, "notes": ["It is in a supercell of 54 atoms that repeats every 11.3 Å.", "In the compound the chemical potential of In is at most its element's, and wherever it is lower, the vacancy costs less by as much.", "The values leave out spin–orbit coupling."], "structure": {"cell": {"a": 7.61, "c": 4.175}, "sites": [["La", "3f", 0.4141, 0, 0], ["Ir", "1a", 0, 0, 0], ["Ir", "2d", "1/3", "2/3", 0.5], ["In", "3g", 0.7554, 0, 0.5]], "relaxed_in": "r²SCAN", "starting_structure": "a calculated one from the Alexandria database"}, "values": {"formation_energy_with_its_atom_put_in_its_element_eV": 1.83, "the_same_with_no_atom_moved_eV": 2.27, "element_as": "tetragonal In (space group I4/mmm)", "change_of_net_moment_muB": 0.0}, "ground_state": {"method": "r²SCAN", "program": "dft", "energy_above_hull_meV_per_atom": 0, "magnetic_order": "none"}, "notes_on_the_results": {"notes": ["Relaxing moves the nearest atoms: 4 Ir by 0.19 Å outwards on average; 2 In by 0.06 Å inwards; 2 La by 0.09 Å inwards on average.", "A learned potential (PET-OMat) gave DFT its first guess, and found no other low minimum by pushing the atoms around this vacancy."]}, "run_times": {"this_property": ["The learned potential PET-OMat, relaxations of a supercell with a vacancy (53 atoms, 1 defect position): 37 s on 16 vCPUs (AMD EPYC).", "r²SCAN relaxation in a fixed cell, 2 runs (3×3×3 k-mesh, 4 steps): 90 s (54 atoms) and 96 s (53 atoms) on 16 vCPUs (AMD EPYC).", "r²SCAN single point, 4 runs (53 atoms): from 63 s (3×3×3 k-mesh) to 2.9 min (5×5×5 k-mesh) on 16 vCPUs, summing to 8.4 min.", "r²SCAN single point, 2 runs (9 atoms): 22 s (162 k-points) and 35 s (750 k-points) on 4 vCPUs.", "Together these used 3.3 vCPU-hours.", "Its runs, timed or not, include those on the perfect crystal, but not any shared ones behind its element's energy."]}}